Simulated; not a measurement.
{"formula": "Mg7SiN6", "space_group": "Ibam", "property": "dielectric response", "method": {"name": "r²SCAN perturbation theory, at 0 K", "program": "dft", "known_error": "In our tests against measurements, in r²SCAN, electronic permittivities of main-group and closed-shell compounds were typically 4% too high (65 crystals), and static ones under 20 were 4% off (85, mostly measured at room temperature)."}, "notes": ["The indices and the reflectance, at normal incidence, hold well below the gap and above the vibrations, and the polarisability is by Clausius and Mossotti's relation. A single permittivity is a mean over directions, and the single index and the reflectance follow from the mean electronic permittivity. The principal indices are listed lowest first, and the birefringence is their spread.", "Tensors have x along a and y in the plane of a and b, and a Born tensor is that of the atom at its site's listed position, with a row for each direction of the field. An element's sites are numbered in the structure's order.", "The listed frequencies are harmonic, at Γ and transverse, with each degenerate set given once. Stability away from Γ wasn't calculated.", "The remaining notes are on the crystal's structure and ground state.", "The gap in r²SCAN is typically 20 to 30% too narrow, by our tests."], "caution": "Some of these results are doubtful; see the notes after them.", "structure": {"cell": {"a": 5.448, "b": 10.198, "c": 11.398}, "sites": [["Mg", "4a", 0, 0, 0.25], ["Mg", "8j", 0.2174, 0.0427, 0], ["Mg", "16k", 0.1057, 0.2712, 0.1202], ["Si", "4b", 0.5, 0, 0.25], ["N", "8j", 0.1291, 0.8449, 0], ["N", "16k", 0.1938, 0.3945, 0.3279]], "relaxed_in": "r²SCAN", "starting_structure": "a calculated one from the Alexandria database"}, "values": {"static_permittivity": 13.0, "electronic_permittivity": 4.84, "ionic_permittivity": 8.11, "refractive_index": 2.2, "principal_refractive_indices": [2.188, 2.198, 2.214], "birefringence": 0.026, "reflectance_below_the_gap": 0.141, "electronic_polarisability_Å3_per_formula_unit": 21.2, "static_permittivity_tensor": [[11.5, 0, 0], [0, 11.5, 0], [0, 0, 15.8]], "electronic_permittivity_tensor": [[4.83, 0, 0], [0, 4.79, 0], [0, 0, 4.9]], "born_charges_e": [{"site": "Mg1", "mean": 2.06, "tensor": [[2.35, 0, 0], [0, 1.67, 0], [0, 0, 2.17]]}, {"site": "Mg2", "mean": 1.91, "tensor": [[1.87, -0.11, 0], [0.02, 1.96, 0], [0, 0, 1.9]]}, {"site": "Mg3", "mean": 1.9, "tensor": [[1.84, -0.06, 0.09], [0, 1.96, 0.25], [0.02, 0.24, 1.89]]}, {"site": "Si", "mean": 2.81, "tensor": [[2.93, 0, 0], [0, 3.22, 0], [0, 0, 2.28]]}, {"site": "N1", "mean": -2.67, "tensor": [[-2.74, 0.06, 0], [0.06, -2.71, 0], [0, 0, -2.57]]}, {"site": "N2", "mean": -2.73, "tensor": [[-2.72, 0.38, -0.32], [0.33, -2.81, 0.43], [-0.44, 0.37, -2.67]]}], "infrared_active_frequencies_cm-1": [160, 179, 186, 201, 213, 250, 257, 263, 288, 299, 304, 334, 346, 377, 392, 404, 433, 444, 449, 469, 472, 481, 511, 525, 527, 571, 601, 608, 798, 846, 863], "permittivity_that_each_adds": [0.38, 0.17, 0.16, 0.53, 0.07, 0.12, 1.47, 0.06, 0.39, 0.11, 0.13, 0.06, 0.03, 0.13, 0.19, 0.09, 0.0, 0.2, 0.84, 0.88, 0.37, 0.88, 0.18, 0.0, 0.0, 0.0, 0.05, 0.17, 0.16, 0.18, 0.14], "other_optical_frequencies_cm-1": [130, 133, 171, 195, 199, 201, 205, 219, 238, 238, 246, 250, 263, 267, 317, 326, 329, 344, 345, 362, 368, 380, 380, 393, 401, 407, 418, 429, 430, 435, 447, 462, 468, 468, 474, 477, 496, 521, 523, 552, 585, 589, 602, 617, 630, 813, 839, 851, 863, 864], "highest_polar_longitudinal_frequency_cm-1": 921}, "ground_state": {"method": "r²SCAN", "program": "dft", "energy_above_hull_meV_per_atom": 83, "magnetic_order": "none"}, "notes_on_the_results": {"notes": ["The k-mesh may be coarse for the vibrations. It wasn't refined further, since a small error in their forces would change the static permittivity by under 4%.", "Of the 8.11 that the ions add to the mean permittivity, 1.47 comes from the vibration at 257 cm⁻¹ (kinetic energy 59% Mg, 26% N and 16% Si), 0.88 from that at 481 cm⁻¹ (61% Mg and 39% N) and 0.88 from that at 469 cm⁻¹ (68% N, 20% Mg and 12% Si). The lowest vibration that adds 0.1 or more is at 160 cm⁻¹ (91% Mg), and adds 0.38. The polar vibrations' mean frequency, weighted by what each adds and taken over inverse squares, is 298 cm⁻¹.", "The lowest optical vibration's kinetic energy is 80% Mg and 17% N, and the highest one's 67% N and 31% Si.", "The structure's symmetry forbids piezoelectricity."]}, "run_times": {"this_property": ["r²SCAN DFPT Γ-point phonons, permittivity and Born charges with their ground state (28 atoms, 45 k-points, further k-points of its own for the field's response): 60 s on 16 vCPUs (AMD EPYC)."]}}